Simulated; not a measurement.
{"formula": "Y3Au4In2", "space_group": "Amm2", "property": "relaxed structure and formation energy", "method": {"name": "r²SCAN", "program": "our DFT code", "known_error": "On alloys and other crystals with few anions or none in our tests, it missed measured formation enthalpies by 0.05 eV per atom and volumes by 1.5% on average. Its competing phases and elements may have used any of our builds. Put on one zero, their energies agreed within 0.13 meV per atom in nine of ten, but about one magnetic run in fifty ended in another state."}, "notes": ["A learned potential took the relaxation's first steps, and DFT finished it. No distortion of lower symmetry was looked for, except any that an order of spins or orbitals brings, so the crystal may be unstable against one.", "The values with spin–orbit coupling rest on a further run, with no atom moved. All the others leave it out. In our tests on six compounds, our DFT code and VASP differed by 0.01 eV per atom on average in the coupling's effect on the formation energy.", "The hull is built from a list of measured and predicted phases of these elements, in the same method. Most of those were relaxed by a learned potential and then loosely by DFT, which in a few left the potential's cell as it was.", "In our tests the cohesive energies of 22 transition metals missed by 0.4 eV per atom on average, and a compound carries its elements' errors in proportion.", "The states at the Fermi level are averaged over about 0.1 eV.", "A label such as Y1 counts that element's sites, in the structure's order.", "The formation energy is relative to hcp Y (ferromagnetic in r²SCAN, unlike the real metal; the moments lower that metal by about 40 meV per Y atom), fcc Au and tetragonal In.", "Our list of phases has no other structure of this formula, so none was compared."], "structure": {"cell": {"a": 3.809, "b": 13.352, "c": 7.901}, "sites": [["Y", "2a", 0, 0, 0], ["Y", "4d", 0, 0.187, 0.3697], ["Au", "2a", 0, 0, 0.5849], ["Au", "2b", 0.5, 0, 0.2972], ["Au", "4e", 0.5, 0.1738, 0.0695], ["In", "4e", 0.5, 0.1312, 0.7159]], "relaxed_in": "r²SCAN", "before_relaxation": {"source": "a calculated one, made by putting other elements into a structure from the Materials Project or the Crystallography Open Database and relaxing it with the learned potential PET-OMat", "space_group": "Amm2", "cell": {"a": 3.779, "b": 13.556, "c": 7.973}, "sites": [["Y", "2a", 0, 0, 0], ["Y", "4d", 0, 0.1875, 0.3689], ["Au", "2a", 0, 0, 0.5817], ["Au", "2b", 0.5, 0, 0.2967], ["Au", "4e", 0.5, 0.1736, 0.0694], ["In", "4e", 0.5, 0.1317, 0.7156]]}}, "values": {"formation_energy_eV_per_atom": -0.868, "energy_above_hull_meV_per_atom": 17, "cohesive_energy_eV_per_atom": 4.3, "band_gap_eV": 0.0, "states_at_fermi_level_per_eV_per_atom": 0.59, "unenhanced_sommerfeld_coefficient_mJ_per_K2_per_mol_of_atoms": 1.4, "density_g_per_cm3": 10.62, "volume_Å3_per_atom": 22.32, "magnetic_order": "none", "formation_energy_with_spin_orbit_eV_per_atom": -0.896, "band_gap_with_spin_orbit_eV": 0.0, "states_at_fermi_level_with_spin_orbit_per_eV_per_atom": 0.58, "dimensions_of_bonding": 3, "is_polar": true, "nearest_neighbours_Å": {"Au–In": 2.79, "Au–Au": 2.94, "Y–Au": 3.02}, "neighbours": {"Y1": "7 Au (2 at 3.02, 4 at 3.05 and 1 at 3.28 Å) and 4 In at 3.43 Å", "Y2": "7 Au at 3.02 to 3.19 Å and 4 In (2 at 3.32 and 2 at 3.41 Å)", "Au1": "4 In at 2.79 Å, 2 Au at 2.97 Å and 3 Y (2 at 3.02 and 1 at 3.28 Å)", "Au2": "4 Au (2 at 2.94 and 2 at 2.97 Å) and 6 Y (2 at 3.02 and 4 at 3.19 Å)", "Au3": "2 In at 2.85 Å, 1 Au at 2.94 Å and 6 Y (4 at 3.05 and 2 at 3.09 Å)", "In": "4 Au (2 at 2.79 and 2 at 2.85 Å) and 6 Y (2 at 3.32, 2 at 3.41 and 2 at 3.43 Å)"}, "shortest_distances_of_other_pairs_Å": {"In–In": 3.5, "Y–Y": 3.81}, "lowest_mixture_of_other_formulas": [{"formula": "YAuIn", "space_group": "P-62m", "share_of_atoms": 0.667, "formation_energy_eV_per_atom": -0.868, "structure_is_from": "the Materials Project"}, {"formula": "YAu2", "space_group": "I4/mmm", "share_of_atoms": 0.333, "formation_energy_eV_per_atom": -0.919, "structure_is_from": "the Materials Project"}], "energy_above_that_mixture_meV_per_atom": 17}, "notes_on_the_results": {"notes": ["No lower state came from starting with parallel or opposed spins."]}, "run_times": {"relaxation_and_ground_state": ["Our DFT code, r²SCAN single point, 9 runs (9 atoms): from 14 s (168 k-points, light settings) to 29 s (168 k-points, spin-polarised, light settings) on 4 vCPUs (AMD EPYC), summing to 3.3 min.", "Our DFT code, r²SCAN single point, 5 runs (spin-polarised, light settings): from 11 s (9 atoms, 168 k-points) to 21 s (18 atoms, 96 k-points) on 16 vCPUs (AMD EPYC), summing to 83 s.", "Our DFT code, r²SCAN relaxation, 2 runs (9 atoms, 5 steps): 16 s (180 k-points) and 26 s (480 k-points) on 16 vCPUs (AMD EPYC).", "Our DFT code, r²SCAN single point with band energies (9 atoms, 210 k-points, bands at 211 k-points): 14 s on 16 vCPUs (AMD EPYC).", "Our DFT code, r²SCAN single point with density of states (9 atoms, 120 k-points, 960-point k-mesh for the density of states): 14 s on 16 vCPUs (AMD EPYC).", "Our DFT code, r²SCAN+SOC single point with density of states (9 atoms, 120 k-points, 960-point k-mesh for the density of states): 74 s on 16 vCPUs (Intel Xeon).", "Together these used 74 vCPU-minutes."]}}